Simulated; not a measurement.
{"formula": "HfNbFeSi2", "space_group": "C2/m", "property": "altermagnetism and spin splitting", "method": {"name": "r²SCAN", "program": "dft", "known_error": "Its classing of a given order agreed with a second analysis for all 137 antiferromagnets in our tests, so it is as sure as the calculated order and structure."}, "notes": ["In the calculated order, spins are opposed in half of the Fe–Fe pairs at 2.91 Å and in all at 3.87 Å. The real crystal's pattern can be another.", "The values leave out spin–orbit coupling.", "The remaining notes are on the crystal's structure and ground state.", "r²SCAN puts the magnetic metals Cr, Fe and Co too low in energy beside many of their compounds, so one that has been made can seem unstable, most of all where that element is among its competing phases.", "r²SCAN can give a metal moments that are too large, or that the real one lacks, and can choose the wrong order."], "caution": "The crystal's structure or ground state is in some doubt; see the notes after the results.", "structure": {"cell": {"a": 9.553, "b": 3.873, "c": 9.234, "beta": 118.99}, "sites": [["Hf", "4i", 0.0022, 0, 0.1766], ["Nb", "4i", 0.1859, 0, 0.5946], ["Fe", "4i", 0.2787, 0, 0.1293], ["Si", "4i", 0.3514, 0, 0.9236], ["Si", "4i", 0.4836, 0, 0.6196]], "relaxed_in": "r²SCAN", "starting_structure": "a calculated one from the Open Quantum Materials Database"}, "values": {"is_altermagnet": false, "largest_spin_moment_within_a_sphere_μB": 1.23}, "ground_state": {"method": "r²SCAN", "program": "dft", "energy_above_hull_meV_per_atom": 60, "magnetic_order": "antiferromagnetic"}, "notes_on_the_results": {"notes": ["It isn't an altermagnet, since a translation takes one spin's atoms to the other's, which makes the two spins' bands the same at every k-point. None of the orders that were searched is one.", "The remaining notes are on the crystal's structure and ground state.", "In its magnetic order, a distortion shifts atoms by up to 0.01 Å, which is averaged out in the structure that is given."]}}